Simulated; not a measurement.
{"formula": "NiPdAs", "space_group": "Pnma", "property": "optical response and colour of a metal", "method": {"name": "r²SCAN", "program": "dft", "known_error": "In our tests on 21 metals, its reflectance near 633 nm missed the measured one by 4 percentage points in the median, but by 19 to 28 in copper, TiN and AuAl₂, and in an earlier test by 38 in VN."}, "notes": ["The spectrum is that of independent particles, without local fields or spin–orbit coupling. The free electrons' damping isn't calculated, but taken as 0.1 eV. The transitions between bands are smeared by 0.1 eV, and their lifetimes, which would smooth peaks and dips, are left out.", "A reflectance is a flat surface's at normal incidence, and the colour is that of its mirror reflection in daylight. They and ε are means over polarisations. The film is free-standing and has that mean ε, and the sunlight is AM1.5G. The sphere is far smaller than the wavelength, and a value for a range is a mean over photon energy.", "The lowest plasmon is taken as the first energy at which ε₁ rises through zero with an ε₂ under 2, or under 5 if that zero is sharp. The strongest peak of energy loss can lie far higher. Over 8 eV ε₁ often grazes zero, so the plasmon can be many eV wide, and another zero could have counted. Its energy hasn't been tested against measurement."], "structure": {"cell": {"a": 8.106, "b": 3.537, "c": 5.899}, "sites": [["Ni", "4c", 0.1128, 0.25, 0.0148], ["Pd", "4c", 0.4157, 0.25, 0.8528], ["As", "4c", 0.3426, 0.25, 0.2673]], "relaxed_in": "r²SCAN", "starting_structure": "a guess, made by putting other elements into another crystal's structure, and relaxing or resizing it with learned potentials"}, "values": {"unscreened_plasma_energy_of_free_electrons_eV": 4.37, "least_unscreened_plasma_energy_over_polarisations_eV": 4.14, "polarisation_of_plasmon_and_onset": "along b", "lowest_plasmon_eV": 17.91, "interband_onset_eV": null, "reflectance_percent": {"450 nm": 53, "550 nm": 60, "633 nm": 61, "650 nm": 61}, "permittivity_at_633_nm": {"ε1": -5.5, "ε2": 23}, "interband_ε2": {"0.5 eV": 83, "0.75 eV": 35, "1 eV": 30, "1.25 eV": 26, "1.5 eV": 27, "2 eV": 22, "3 eV": 11, "5 eV": 7.1}, "plasmonic_quality_−ε1/ε2_at_633_nm": 0.24, "colour_CIELAB": {"L*": 82, "a*": -1, "b*": 6, "C*": 6}, "sunlight_absorbed_by_an_opaque_piece_percent": 38, "daylight_through_a_10_nm_film_percent": 23, "width_of_hyperbolic_range_eV": 0.0, "absorption_of_a_small_sphere_in_water_um2_per_um3": {"400 to 700 nm": 18, "700 to 1350 nm": 5.0}, "mean_interband_ε2_from_800_to_2500_nm": 35}, "ground_state": {"method": "r²SCAN", "program": "dft", "energy_above_hull_meV_per_atom": 0, "magnetic_order": "none"}, "notes_on_the_results": {"notes": ["The free electrons' plasma energy is 4.37 eV (4.1 along a, 4.7 along b and 4.2 along c). The plasmon is given for light polarised along b, where the crystal conducts best. That polarisation's ε₁ first rises through zero at 7.82 eV, but with an ε₂ of 3.5 that is too damped to count as a plasmon. With such a loss a zero counts only if its width is under a fifth of its energy, and this one's width is 4.70 eV. The lowest zero that is sharp, or has little loss, is the plasmon at 17.91 eV.", "For light polarised along b, the ε₂ of the transitions between bands is already over 1 at 0.3 eV, the lowest energy that is looked at, so no onset is given. A clear window, in which it stays under 1 just above the plasmon, is looked for only where the plasmon lies under 5 eV.", "At 633 nm, depending on the polarisation, it reflects 60% along a, 60% along b and 63% along c, a contrast of 3 points.", "The absorption of a small sphere of it in water has no strong, clear peak between 0.5 and 5 eV, but rises to 63 μm² per μm³ by 5 eV. The sphere's plasmon needs ε₁ near −3.5 and a small ε₂.", "From 3.50 eV to 4.83 eV, ε₁ is negative for one polarisation and positive for another, and that is the widest of several such stretches. But to count as hyperbolic it has to be larger in size than ε₂ in both, and no such range is 0.05 eV wide. Within that stretch it comes nearest at 3.76 eV, where ε is −1.6 + 8.5i along a, −1.8 + 8.8i along b and 1.3 + 8.3i along c."]}, "run_times": {"this_property": ["r²SCAN single point with independent-particle optics (12 atoms, 360 k-points, 180-point k-mesh for the optics, 197 bands, k·p interpolation between the k-points): 4.0 min on 4 vCPUs (Intel Xeon)."]}}